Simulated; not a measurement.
{"formula": "AgCl", "space_group": "Cmcm", "property": "band gap", "method": {"name": "HSE06, without phonons or spin–orbit coupling, but for the values that name the coupling", "program": "dft", "known_error": "In our tests on 80 compounds of Cu or Ag, HSE06 missed the measured gap by 0.35 eV on average, and was usually too narrow."}, "notes": ["HSE06's band edges were sought on its k-mesh, at points where the ground state's bands lie at or near their edges, and where its own levels pointed to a narrower gap. So a place that symmetry doesn't fix is usually taken from those bands, and is only rough.", "Coordinates of k are in the reciprocal axes of the conventional cell."], "values": {"band_gap_eV": 1.86, "gap_type": "indirect", "valence_top_at": "near k = (0.49, 0, 0)", "conduction_bottom_at": "Γ", "least_direct_gap_eV": 3.53, "least_direct_gap_at": "Γ", "band_gap_with_spin_orbit_eV": 1.84}, "measured": ["Measured on AgCl (rock-salt, Fm-3m): band gap 3.2 eV (300 K, indirect).", "Measured on AgCl (Fm-3m): band gap 3.2 eV (298 K).", "Measured on AgCl (Fm-3m): band gap 3.0 eV.", "Measured on AgCl (Fm-3m): smallest direct gap 5.15 eV.", "Measured on AgCl (Fm-3m): smallest direct gap 5.1 eV (roughly, at an unstated temperature, from the absorption edge)."], "structure": {"cell": {"a": 3.726, "b": 11.108, "c": 3.944}, "sites": [["Ag", "4c", 0, 0.104, 0.25], ["Cl", "4c", 0, 0.366, 0.25]], "relaxed_in": "r²SCAN", "starting_structure": "a calculated one from the Materials Project"}, "ground_state": {"method": "r²SCAN", "program": "dft", "energy_above_hull_meV_per_atom": 30, "band_gap_eV": 1.01, "magnetic_order": "none"}, "notes_on_the_results": {"notes": ["The gap with spin–orbit coupling is HSE06's, less the 0.02 eV that the coupling takes from the gap in r²SCAN on this structure.", "The remaining notes are on the crystal's structure and ground state.", "The crystal lies 30 meV per atom above another structure of this formula, one from the Materials Project in space group Fm-3m."]}, "run_times": {"this_property": ["HSE06 single point with band energies (4 atoms, 300 k-points, bands at 4 k-points): 14 s on 16 vCPUs (AMD EPYC).", "r²SCAN+SOC single point with band energies (4 atoms, 120 k-points, with a search for the band edges over many further k-points): 4 s on 16 vCPUs (AMD EPYC).", "Together these used 4.8 vCPU-minutes.", "Of these, the runs added for a study of the band edges with spin–orbit coupling (methods run: r²SCAN+SOC) used 64 vCPU-seconds.", "A calculation may also rest on runs that weren't added for it."]}}